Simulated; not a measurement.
{"formula": "Ca8Ir2Ag", "space_group": "Cm", "property": "Mössbauer parameters", "of": {"nucleus": "193Ir"}, "method": {"name": "r²SCAN", "program": "dft", "known_error": "These runs use's own PAW data, which differ from the ground state's."}, "notes": ["Spin–orbit coupling is left out, which can move the gradients at and beside Ir. In our tests it moved some heavy elements' by next to nothing, and Bi's in Bi₂Se₃ by over half."], "structure": {"cell": {"a": 8.924, "b": 13.066, "c": 5.806, "beta": 104.14}, "sites": [["Ca", "2a", 0, 0, 0], ["Ca", "2a", 0.2404, 0, 0.5804], ["Ca", "4b", 0.1169, 0.2593, 0.7861], ["Ca", "4b", 0.316, 0.3636, 0.3691], ["Ca", "4b", 0.4205, 0.137, 0.1983], ["Ir", "4b", 0.1194, 0.1846, 0.2886], ["Ag", "2a", 0.6179, 0, 0.8841]], "relaxed_in": "r²SCAN", "starting_structure": "a calculated one from the Alexandria database"}, "values": {"sites": {"Ir": {"isomer_shift_mm_per_s": 2.31, "quadrupole_splitting_mm_per_s": -1.25, "Vzz_1e21_V_per_m2": -8.1, "asymmetry": 0.17, "Vzz_axis": "at 81° to its shortest bond (to Ca)"}}}, "ground_state": {"method": "r²SCAN", "program": "dft", "energy_above_hull_meV_per_atom": 47, "magnetic_order": "none"}, "notes_on_the_results": {"notes": ["The parameters are for atoms at rest. Velocities are for the γ ray of 73 keV. The splitting has the sign of eQVzz, for the ground level's tabulated quadrupole moment Q of +751 mb (Stone, IAEA, INDC(NDS)-0833, 2021).", "By Löwdin's projections in the DFT code, Ir's d orbitals hold 8.40 electrons, and dxy + dx²−y² − (dxz + dyz)/2 − dz² is 0.00, with z along the axis of Vzz. These counts move charge from anions to cations, so they compare only between sites with like neighbours, and to about 0.03 electron. A positive imbalance makes Vzz more positive, but uneven p orbitals, which aren't counted, often outweigh it.", "The isomer shift is against Ir metal, from the density at the nucleus by a straight line that is fitted to the measured shifts of 7 sites. So few sites make the known error itself unsure, and five of them are complex ions, which we calculated in salts of our own choice."]}, "run_times": {"this_property": ["r²SCAN single point with electric field gradients (11 atoms, 640 k-points): 8.2 min on 4 vCPUs (Intel Xeon).", "r²SCAN single point with electric field gradients on a coarser k-mesh as a check (11 atoms, 324 k-points): 2.7 min on 4 vCPUs (Intel Xeon).", "r²SCAN single point (11 atoms, 324 k-points): 30 s on 16 vCPUs (AMD EPYC).", "Together these used 52 vCPU-minutes."]}}